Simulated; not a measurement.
{"formula": "In2SnSe4", "space_group": "P-42m", "property": "refractive index and optical absorption", "method": {"name": "r²SCAN+rVV10 by independent particles, moved to HSE06's gap, without excitons, local fields, phonons or spin–orbit coupling", "program": "dft", "known_error": "In our tests on 54 crystals with direct gaps over 1.2 eV, it missed the refractive index measured below the gap by 3% on average, while Abbe numbers were about a quarter too high, and absorption near the edge was often only half the measured."}, "notes": ["The remaining notes are on the crystal's structure and ground state.", "With spin–orbit coupling a gap in r²SCAN+rVV10 is usually too narrow, so it needn't be nearer the real one than the gap without."], "caution": "The crystal's structure or ground state is in some doubt; see the notes after the results.", "values": {"refractive_index_at_long_wavelengths": 2.81, "electronic_permittivity": 7.89, "refractive_index_at_589_nm": 3.56, "refractive_index_at_589_nm_by_polarisation": {"across c": 3.05, "along c": 4.4}, "birefringence_at_long_wavelengths": 0.194, "birefringence_at_589_nm": 1.352, "abbe_number": null, "onset_of_direct_absorption_at_1_per_μm_eV": 1.54, "onset_above_band_gap_eV": 0.69, "onset_of_direct_absorption_at_10_per_μm_eV": 1.86, "direct_absorption_at_589_nm_per_μm": 35, "efficiency_of_an_ideal_solar_cell_0.5_μm_thick_by_direct_absorption_percent": 13.8}, "structure": {"cell": {"a": 5.786, "c": 6.776}, "sites": [["In", "2e", 0.5, 0, 0], ["Sn", "1b", 0.5, 0.5, 0.5], ["Se", "4n", 0.2235, 0.2235, 0.2366]], "relaxed_in": "r²SCAN+rVV10", "starting_structure": "a calculated one from the Alexandria database"}, "ground_state": {"method": "r²SCAN+rVV10", "program": "dft", "energy_above_hull_meV_per_atom": 133, "magnetic_order": "none"}, "notes_on_the_results": {"notes": ["Every transition is moved up by 0.35 eV, which makes the least direct gap 1.52 eV, as in HSE06. The band gap in HSE06 is 0.85 eV, and without phonons nothing is absorbed between the two.", "The transition across r²SCAN+rVV10's least direct gap, at X, is weak: its Kane energy 2|p|²/m is 0.58 eV, as a mean over polarisations (0.88 across c and 0.00 along c). The first transition at that point whose mean Kane energy is 1 eV or more lies 2.32 eV higher.", "Some polarisation reaches 1 per μm at 1.53 eV, and at 1.61 eV all of them do, a spread of 0.09 eV. By axis, it is first reached at 1.53 eV across c and 1.61 eV along c.", "Up to 9 eV, the mean ε₂, smoothed by 0.1 eV, has peaks of 8.9 at 2.1 eV, 10 at 5.0 eV and 8.9 at 6.2 eV.", "Light of 589 nm lies above the direct gap, so the index there is the real part of a complex one, which we haven't tested and which can change fast with the wavelength. The mean index doesn't rise from 656 nm to 486, where it is 3.79 and 2.32, so it has no Abbe number.", "Sunlight (AM1.5G) offers 52.4 mA/cm² above the band gap of 0.85 eV, of which a film 500 nm thick on a mirror, with no reflection at its front, absorbs 27.5 by direct transitions. With only the radiative loss of a perfect absorber with that gap, a film's efficiency would be 13.8%. With so indirect a gap a real film also absorbs with a phonon's help, as silicon does, and could be far more efficient.", "Spin–orbit coupling, which is left out, narrows the band gap by 0.14 eV, but hardly changes the least direct one.", "The onsets share the error of HSE06's gap. In our tests on 27 semiconductors to which it gave under 1 eV, HSE06 missed the measured gap by 0.2 eV on average.", "The remaining notes are on the crystal's structure and ground state.", "Another structure of this formula, one from Alexandria in space group C2/m, lies 95 meV per atom below the crystal.", "In r²SCAN+rVV10, a gap as narrow as this crystal's is often half the real one, or less."]}, "run_times": {"this_property": ["HSE06 single point with band energies (7 atoms, 64 k-points, bands at 2 k-points): 23 s on 16 vCPUs (AMD EPYC).", "r²SCAN+rVV10 single point with independent-particle optics (7 atoms, 150 k-points, 75-point k-mesh for the optics, 92 bands, k·p interpolation between the k-points): 42 s on 4 vCPUs (AMD EPYC).", "r²SCAN+rVV10 single point with independent-particle optics (7 atoms, 150 k-points, 1 k-point for the optics, 12 empty bands): 24 s on 4 vCPUs (AMD EPYC).", "Together these used 11 vCPU-minutes."]}}